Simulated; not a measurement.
{"formula": "RbAg3TiSe4", "space_group": "P-43m", "property": "orbital make-up of the electronic states", "method": {"name": "r²SCAN+rVV10, with Löwdin's projections of the states", "program": "our DFT code", "known_error": "In our tests on 61 crystals, our DFT code and VASP agreed within 0.05 eV on a centre and 1 point on a share nine times in ten, but another choice of orbitals often changes a share by 10 to 60% of itself, and typically moves a centre by 0.1 eV, or by 0.3 for an early metal's d and 0.7 for a metal's p."}, "notes": ["Our DFT code projects the states on free atoms' orbitals, made orthogonal by Löwdin's method, and our own script averages over energy, so counts and shares are approximate.", "A shell's centre is the mean energy of the middle 80% of its filled states, over all its element's atoms, and its marks are the means around their 10% and 90% points. Its count includes its share of the bonds, so a formally empty shell has one too.", "Energies are from the valence-band top, and states are counted down to −12 eV, or −17 for Rb 4p, Ti 3d and Se 4p. A shell may have gaps between its marks, so its centre is a mean and needn't be a level. Weight in a distant band can pull a mark far out, and the centre too.", "The shares of the highest filled and the lowest empty state are means over any states that are degenerate with them. Those within 0.3 eV can differ, since a flatter band nearby can outweigh that state.", "The rest of the states lies in shells that aren't named, such as most elements' outer s, or in no orbital, as between the atoms. At the lowest empty state it is so large that the named shells are a poor description. Most metals' empty p shells aren't projected on, so their neighbours' counts and shares take in part of that weight.", "These states are calculated without spin–orbit coupling, which would split Rb 4p and Se 4p.", "The remaining notes are on the crystal's structure and ground state.", "r²SCAN+rVV10 puts Cu's and Ag's filled d levels too high, so such a compound's gap is typically 0.6 to 1.1 eV too narrow, and can close."], "values": {"filled_shells": {"Rb 4p": {"electrons_per_atom": 6.0, "centre_eV": -10.84, "lower_mark_eV": -11.1, "upper_mark_eV": -10.8}, "Ag 4d": {"electrons_per_atom": 9.8, "centre_eV": -3.55, "lower_mark_eV": -4.5, "upper_mark_eV": -1.8}, "Ti 3d": {"electrons_per_atom": 2.8, "centre_eV": -2.45, "lower_mark_eV": null, "upper_mark_eV": -1.4}, "Se 4p": {"electrons_per_atom": 4.8, "centre_eV": -2.68, "lower_mark_eV": -4.5, "upper_mark_eV": -0.6}}, "shares_within_0.3_eV_of_the_valence_band_top_percent": {"Se 4p": 72, "Ag 4d": 25, "the rest": 3}, "shares_within_0.3_eV_of_the_conduction_band_bottom_percent": {"Ti 3d": 55, "Se 4p": 8, "Ag 4d": 2, "the rest": 35}, "shares_of_the_highest_filled_state_percent": {"Se 4p": 73, "Ag 4d": 26, "the rest": 2}, "shares_of_the_lowest_empty_state_percent": {"Se 4p": 1, "Ag 4d": 1, "the rest": 98}}, "structure": {"cell": {"a": 6.421}, "sites": [["Rb", "1a", 0, 0, 0], ["Ag", "3c", 0, 0.5, 0.5], ["Ti", "1b", 0.5, 0.5, 0.5], ["Se", "4e", 0.2837, 0.2837, 0.2837]], "relaxed_in": "r²SCAN+rVV10", "starting_structure": "a calculated one, made by putting other elements into a structure from the Materials Project or the Crystallography Open Database and relaxing it with the learned potential PET-OMat"}, "ground_state": {"method": "r²SCAN+rVV10", "program": "our DFT code", "energy_above_hull_meV_per_atom": 56, "magnetic_order": "none"}, "notes_on_the_results": {"notes": ["Part of Ti 3d lies far down, among the s bands, which pull its lower mark down to −6.3 eV, so that isn't given as a value.", "The highest energy at which Rb 4p holds most of the states is −10.79 eV, and the next band begins 5.90 eV above that."]}, "run_times": {"this_property": ["Our DFT code, r²SCAN+rVV10 single point with density of states (9 atoms, 4×4×4 k-mesh, 9×9×9 k-mesh for the density of states): 21 s on 16 vCPUs (Intel Xeon)."]}}